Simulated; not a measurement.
{"material": "Ag(001) on C(001) (diamond structure)", "family": "metal films on covalent crystals", "design": {"metal": "Ag(001)", "substrate": "diamond(001)"}, "interface": "Ag(001) on C(001) (diamond structure)", "metal_structure": "fcc", "model": "A clean film on a clean face, at 0 K. It is strained to a common cell with at least six of its atoms to a layer, and never to a smaller one or a multiple of that, even where the two lattices match, so it usually meets the face at many different sites. The work of adhesion is the work to part them, or twice the metal's surface energy if that is less. The contact angle follows from it by the Young–Dupré equation.", "method": "r²SCAN+rVV10 with PAW at 450 eV, in the DFT code. The learned potential PET-MAD searched for the face's reconstruction and the film's placing, and DFT relaxed the lowest that it found, with the ceramic's lower half held and the film's outer layers rigid. There is no dipole correction. Each material's crystal and surface energy, and an insulator's band edges, were calculated once beforehand, and aren't among this design's timed runs.", "check_against_measurements": {"summary": "This method failed its check. The work of adhesion was compared with published wetting, mostly read at second hand. Nearly all is of liquid drops, whose works were divided by 0.78, the median ratio of the liquids' measured tensions to the calculated surface energies. On 27 pairs, changes were 0.65 J/m² off, where 0.45 was allowed and predicting none gives 0.61, and the values were 0.7 J/m² too high on average, perhaps because the measured faces were oxidised. Changes of metal on one crystal were 0.44 off, against 0.70, and changes of crystal 0.92, against 0.36. The angle was not scored, and the height and the barrier are unchecked. Only six of the listed crystals were compared, and no film of Sb, Bi or a compound.", "properties": {}}, "work_of_adhesion_J_per_m2": 1.74, "work_to_part_J_per_m2": 1.74, "work_to_part_before_sides_relax_J_per_m2": 2.39, "work_to_part_by_PET_MAD_J_per_m2": 1.18, "contact_angle_degrees": 70, "metal_surface_energy_J_per_m2": 1.29, "ceramic_surface_energy_mean_of_both_faces_J_per_m2": 5.57, "first_layer_above_highest_ceramic_atom_angstrom": 2.03, "first_layer_to_nearest_ceramic_atom": {"Ag–C": {"least_angstrom": 2.2, "mean_angstrom": 2.24}}, "in_the_top_angstrom_of_a_cell_of_the_bare_face": "4 C", "area_angstrom2": 63.3, "film_principal_strains": [-0.0239, -0.0239], "angle_as_laid_between_film_shortest_in_plane_bond_and_face_shortest_repeat_degrees": 26.6, "k_mesh": [5, 2, 1], "electron_barrier_with_HSE06_edges_eV": 4.17, "ceramic_HSE06_gap_on_its_mesh_eV": 5.34, "barrier_range_over_the_middle_atoms_eV": 0.45, "barrier_definition": "The bulk's HSE06 conduction edge, lined up on the electrostatic potential at the slab's middle atoms, less the slab's r²SCAN+rVV10 Fermi level. The range is the span of those atoms' line-ups. That span is between single sites of a thin, relaxed slab, and isn't the mean's error. In 173 test designs the innermost atoms alone moved the mean by at most about 0.25 eV.", "bulk_HSE06_and_r2SCAN_edges_seconds_on_16_CPUs": 7, "structure_relaxed_by_PET_MAD": {"cell_angstrom": [[5.032, 2.516, 0.0], [-5.032, 10.064, 0.0], [0.0, 0.0, 27.315]], "elements": ["C", "C", "C", "C", "C", "C", "C", "C", "C", "C", "C", "C", "C", "C", "C", "C", "C", "C", "C", "C", "C", "C", "C", "C", "C", "C", "C", "C", "C", "C", "C", "C", "C", "C", "C", "C", "C", "C", "C", "C", "C", "C", "C", "C", "C", "C", "C", "C", "C", "C", "C", "C", "C", "C", "C", "C", "C", "C", "C", "C", "C", "C", "C", "C", "C", "C", "C", "C", "C", "C", "C", "C", "C", "C", "C", "C", "C", "C", "C", "C", "C", "C", "C", "C", "C", "C", "C", "C", "C", "C", "C", "C", "C", "C", "C", "C", "C", "C", "C", "C", "Ag", "Ag", "Ag", "Ag", "Ag", "Ag", "Ag", "Ag", "Ag", "Ag", "Ag", "Ag", "Ag", "Ag", "Ag", "Ag", "Ag", "Ag", "Ag", "Ag", "Ag", "Ag", "Ag", "Ag", "Ag", "Ag", "Ag", "Ag", "Ag", "Ag", "Ag", "Ag"], "positions_angstrom": [[0.687, 1.26, 5.5], [0.687, 3.776, 5.5], [0.687, 6.292, 5.5], [0.687, 8.807, 5.5], [-4.344, 8.807, 5.5], [-0.688, 11.323, 5.5], [4.344, 3.776, 5.5], [-0.688, 3.776, 5.5], [-0.688, 6.292, 5.5], [-0.688, 8.808, 5.5], [-3.866, 10.065, 6.179], [1.165, 2.517, 6.179], [1.165, 5.033, 6.179], [1.165, 7.549, 6.179], [1.165, 10.065, 6.179], [-1.166, 10.065, 6.179], [3.866, 2.518, 6.179], [-1.166, 2.518, 6.179], [-1.166, 5.034, 6.179], [-1.166, 7.549, 6.179], [-0.0, 0.001, 7.237], [-0.0, 2.517, 7.237], [-0.0, 5.033, 7.237], [-0.0, 7.549, 7.237], [-0.0, 10.065, 7.237], [-2.516, 10.065, 6.983], [2.516, 2.517, 6.983], [2.516, 5.033, 6.983], [-2.516, 5.033, 6.983], [-2.516, 7.549, 6.983], [2.516, 1.259, 7.928], [2.516, 3.775, 7.928], [2.516, 6.291, 7.928], [-2.516, 6.291, 7.928], [-2.516, 8.806, 7.928], [-0.0, 1.259, 8.072], [-0.0, 3.775, 8.072], [-0.0, 6.291, 8.072], [-0.0, 8.807, 8.072], [-0.0, 11.323, 8.072], [1.258, 1.258, 8.896], [1.258, 3.774, 8.896], [1.258, 6.29, 8.896], [1.258, 8.806, 8.896], [-3.774, 8.806, 8.896], [-1.258, 11.322, 8.896], [3.774, 3.774, 8.896], [-1.258, 3.774, 8.896], [-1.258, 6.29, 8.896], [-1.258, 8.806, 8.896], [-3.749, 10.064, 9.782], [1.282, 2.516, 9.785], [1.283, 5.033, 9.786], [1.281, 7.547, 9.786], [-3.752, 7.547, 9.787], [-1.283, 10.064, 9.785], [3.748, 2.516, 9.782], [-1.281, 2.517, 9.787], [-1.282, 5.033, 9.786], [-1.284, 7.546, 9.786], [-0.001, 0.001, 10.606], [0.002, 2.516, 10.615], [0.001, 5.036, 10.616], [-0.002, 7.545, 10.616], [-0.004, 10.065, 10.615], [-2.517, 10.064, 10.738], [2.516, 2.516, 10.737], [2.517, 5.034, 10.742], [-2.516, 5.032, 10.742], [-2.519, 7.546, 10.742], [2.515, 1.259, 11.669], [2.52, 3.774, 11.671], [2.516, 6.294, 11.677], [-2.518, 6.287, 11.677], [-2.522, 8.806, 11.671], [-0.006, 11.335, 11.449], [0.004, 1.247, 11.449], [0.007, 3.782, 11.451], [-0.001, 6.291, 11.464], [-0.008, 8.799, 11.451], [1.167, 1.241, 12.475], [1.174, 3.783, 12.48], [1.163, 6.297, 12.488], [1.158, 8.796, 12.48], [-3.872, 8.818, 12.476], [-1.172, 11.339, 12.475], [3.868, 3.762, 12.476], [-1.163, 3.785, 12.482], [-1.167, 6.284, 12.49], [-1.179, 8.798, 12.481], [-4.248, 10.059, 13.274], [0.734, 2.509, 13.187], [0.785, 5.035, 13.258], [0.746, 7.554, 13.253], [0.709, 10.067, 13.169], [-0.742, 10.07, 13.187], [4.243, 2.52, 13.276], [-0.717, 2.513, 13.172], [-0.75, 5.026, 13.254], [-0.791, 7.545, 13.262], [-1.794, 7.425, 15.306], [-1.107, 4.682, 15.429], [0.358, 2.234, 15.426], [-3.224, 9.868, 15.277], [1.141, 7.918, 15.413], [1.816, 5.174, 15.289], [3.211, 2.714, 15.273], [-0.369, 10.344, 15.423], [-1.168, 8.873, 17.652], [0.026, 6.306, 17.561], [1.19, 3.727, 17.637], [2.523, 1.265, 17.595], [-3.644, 7.605, 17.547], [-2.5, 5.066, 17.757], [-1.381, 2.512, 17.554], [-0.001, 0.024, 17.55], [-1.873, 6.939, 19.777], [-0.616, 4.423, 19.777], [0.642, 1.907, 19.777], [-3.131, 9.455, 19.777], [0.642, 8.197, 19.777], [1.9, 5.681, 19.777], [3.158, 3.165, 19.777], [-0.616, 10.713, 19.777], [-1.244, 8.826, 21.815], [0.014, 6.31, 21.815], [1.272, 3.794, 21.815], [2.53, 1.278, 21.815], [-3.76, 7.568, 21.815], [-2.502, 5.052, 21.815], [-1.244, 2.536, 21.815], [0.014, 0.02, 21.815]]}, "structure_relaxed_by_DFT": {"cell_angstrom": [[5.032, 2.516, 0.0], [-5.032, 10.064, 0.0], [0.0, 0.0, 27.315]], "elements": ["C", "C", "C", "C", "C", "C", "C", "C", "C", "C", "C", "C", "C", "C", "C", "C", "C", "C", "C", "C", "C", "C", "C", "C", "C", "C", "C", "C", "C", "C", "C", "C", "C", "C", "C", "C", "C", "C", "C", "C", "C", "C", "C", "C", "C", "C", "C", "C", "C", "C", "C", "C", "C", "C", "C", "C", "C", "C", "C", "C", "C", "C", "C", "C", "C", "C", "C", "C", "C", "C", "C", "C", "C", "C", "C", "C", "C", "C", "C", "C", "C", "C", "C", "C", "C", "C", "C", "C", "C", "C", "C", "C", "C", "C", "C", "C", "C", "C", "C", "C", "Ag", "Ag", "Ag", "Ag", "Ag", "Ag", "Ag", "Ag", "Ag", "Ag", "Ag", "Ag", "Ag", "Ag", "Ag", "Ag", "Ag", "Ag", "Ag", "Ag", "Ag", "Ag", "Ag", "Ag", "Ag", "Ag", "Ag", "Ag", "Ag", "Ag", "Ag", "Ag"], "positions_angstrom": [[0.687, 1.26, 5.5], [0.687, 3.776, 5.5], [0.687, 6.292, 5.5], [0.687, 8.807, 5.5], [-4.344, 8.807, 5.5], [-0.688, 11.323, 5.5], [4.344, 3.776, 5.5], [-0.688, 3.776, 5.5], [-0.688, 6.292, 5.5], [-0.688, 8.808, 5.5], [-3.866, 10.065, 6.179], [1.165, 2.517, 6.179], [1.165, 5.033, 6.179], [1.165, 7.549, 6.179], [1.165, 10.065, 6.179], [-1.166, 10.065, 6.179], [3.866, 2.518, 6.179], [-1.166, 2.518, 6.179], [-1.166, 5.034, 6.179], [-1.166, 7.549, 6.179], [-0.0, 0.001, 7.237], [-0.0, 2.517, 7.237], [-0.0, 5.033, 7.237], [-0.0, 7.549, 7.237], [-0.0, 10.065, 7.237], [-2.516, 10.065, 6.983], [2.516, 2.517, 6.983], [2.516, 5.033, 6.983], [-2.516, 5.033, 6.983], [-2.516, 7.549, 6.983], [2.516, 1.259, 7.928], [2.516, 3.775, 7.928], [2.516, 6.291, 7.928], [-2.516, 6.291, 7.928], [-2.516, 8.806, 7.928], [-0.0, 1.259, 8.072], [-0.0, 3.775, 8.072], [-0.0, 6.291, 8.072], [-0.0, 8.807, 8.072], [-0.0, 11.323, 8.072], [1.258, 1.258, 8.896], [1.258, 3.774, 8.896], [1.258, 6.29, 8.896], [1.258, 8.806, 8.896], [-3.774, 8.806, 8.896], [-1.258, 11.322, 8.896], [3.774, 3.774, 8.896], [-1.258, 3.774, 8.896], [-1.258, 6.29, 8.896], [-1.258, 8.806, 8.896], [-3.748, 10.064, 9.781], [1.284, 2.516, 9.784], [1.285, 5.033, 9.785], [1.283, 7.547, 9.785], [-3.75, 7.548, 9.786], [-1.284, 10.064, 9.784], [3.748, 2.516, 9.781], [-1.282, 2.516, 9.786], [-1.283, 5.033, 9.785], [-1.285, 7.546, 9.785], [0.0, 0.0, 10.604], [0.003, 2.515, 10.614], [0.002, 5.036, 10.613], [-0.002, 7.545, 10.613], [-0.003, 10.066, 10.614], [-2.516, 10.064, 10.741], [2.516, 2.516, 10.741], [2.518, 5.033, 10.746], [-2.516, 5.032, 10.746], [-2.518, 7.547, 10.746], [2.516, 1.258, 11.674], [2.521, 3.774, 11.679], [2.517, 6.292, 11.683], [-2.517, 6.288, 11.683], [-2.52, 8.806, 11.679], [-0.005, 11.336, 11.45], [0.005, 1.245, 11.45], [0.008, 3.78, 11.449], [0.0, 6.29, 11.462], [-0.008, 8.8, 11.449], [1.173, 1.241, 12.476], [1.179, 3.78, 12.483], [1.17, 6.296, 12.491], [1.163, 8.798, 12.482], [-3.866, 8.82, 12.482], [-1.172, 11.34, 12.475], [3.867, 3.761, 12.482], [-1.163, 3.782, 12.482], [-1.17, 6.284, 12.491], [-1.178, 8.8, 12.482], [-4.238, 10.062, 13.284], [0.743, 2.509, 13.182], [0.78, 5.033, 13.254], [0.751, 7.552, 13.246], [0.712, 10.069, 13.17], [-0.742, 10.071, 13.18], [4.239, 2.518, 13.284], [-0.712, 2.511, 13.172], [-0.75, 5.028, 13.245], [-0.78, 7.547, 13.255], [-1.799, 7.402, 15.263], [-1.08, 4.676, 15.393], [0.367, 2.208, 15.371], [-3.178, 9.853, 15.26], [1.114, 7.923, 15.386], [1.829, 5.195, 15.253], [3.186, 2.734, 15.257], [-0.356, 10.38, 15.368], [-1.181, 8.872, 17.545], [0.008, 6.306, 17.496], [1.198, 3.739, 17.54], [2.519, 1.27, 17.528], [-3.655, 7.595, 17.482], [-2.507, 5.046, 17.661], [-1.357, 2.496, 17.485], [0.005, 0.011, 17.479], [-1.876, 6.937, 19.641], [-0.618, 4.421, 19.641], [0.64, 1.905, 19.641], [-3.134, 9.453, 19.641], [0.64, 8.195, 19.641], [1.898, 5.679, 19.641], [3.155, 3.163, 19.641], [-0.618, 10.711, 19.641], [-1.247, 8.824, 21.679], [0.01, 6.308, 21.679], [1.268, 3.792, 21.679], [2.526, 1.276, 21.679], [-3.763, 7.566, 21.679], [-2.505, 5.05, 21.679], [-1.247, 2.534, 21.679], [0.01, 0.018, 21.679]]}, "run_times": ["search of a film's placings with PET-MAD (132 atoms): 81 s on 16 vCPUs (AMD EPYC).", "r²SCAN+rVV10 relaxation of a slab, 5 runs (32 to 132 atoms): 34 to 251 s each on 16 vCPUs (AMD EPYC, Intel Xeon).", "r²SCAN+rVV10 levels of a slab (132 atoms): 44 s on 16 vCPUs (AMD EPYC)."]}